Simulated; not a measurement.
{"formula": "In2SnTeO8", "space_group": "Cmmm", "property": "lattice thermal conductivity", "of": {"temperature_K": 600}, "method": {"name": "the phonons' Boltzmann equation with three-phonon, four-phonon and isotope scattering, and wave-like tunnelling between branches, on forces from r²SCAN", "program": "The DFT code, phono3py 4.13 and FourPhonon 1.3, with our own scripts for the force constants", "known_error": "In our test of r²SCAN near 300 K on 44 crystals that are bonded in three dimensions, it lay typically 13% above single crystals' measured values and 50% above polycrystals', and one in ten was off by a factor of 2."}, "notes": ["The crystal is taken as perfectly ordered, and any mixing of its elements on one kind of site, as in a solid solution, would usually lower the conductivity, and greatly if their masses differ widely.", "The conductivity is a mean over directions, for the perfect lattice as it is at 0 K, whether or not that survives to this temperature.", "The force constants were fitted to the forces in 118 randomly displaced supercells, with Born charges found by perturbation theory with r²SCAN.", "The strongest bonds set the cubic forces' share, which says little of a loosely held atom.", "The carriers' medians are weighted by the heat that each mode carries, and that of the free path needn't be the product of the other two. These medians follow whichever modes still carry the heat, so more scattering can raise them.", "Branches are counted from the lowest at each wavevector.", "The phonons' mesh has 686 wavevectors, and a listed mode's share of the heat is that of all its equivalent wavevectors together. The modes nearest Γ also stand for the longer waves that the mesh misses, so their shares, and those of the lowest frequencies, depend on the mesh.", "Tunnelling between branches is in the conductivity, and is left out of the shares of the heat and of the medians.", "An element's sites are numbered in the order in which the structure lists them.", "Wavevectors q are in the reciprocal axes of the conventional cell.", "The values leave out spin–orbit coupling.", "The remaining notes are on the crystal's structure and ground state.", "The gap of an oxide of Zn, Cd, In or tetravalent Sn in r²SCAN is often half the real one."], "structure": {"cell": {"a": 6.654, "b": 6.955, "c": 6.425}, "sites": [["In", "4k", 0, 0, 0.2501], ["Sn", "2b", 0.5, 0, 0], ["Te", "2c", 0.5, 0, 0.5], ["O", "4g", 0.2028, 0, 0], ["O", "4h", 0.2121, 0, 0.5], ["O", "8n", 0, 0.3172, 0.2696]], "relaxed_in": "r²SCAN", "starting_structure": "a calculated one from the Alexandria database"}, "values": {"conductivity_W_per_m_K": 9.9, "conductivity_by_axis_W_per_m_K": {"a": 12, "b": 6.2, "c": 12}, "isotopically_pure_conductivity_W_per_m_K": 9.9, "conductivity_in_100_nm_grains_W_per_m_K": 6.9, "conductivity_by_axis_within_one_100_nm_grain_W_per_m_K": {"a": 8.0, "b": 4.5, "c": 8.2}, "frequency_below_which_heat_is_carried_in_100_nm_grains_cm-1": {"50%": 106, "90%": 250}, "percent_of_heat_by_the_lowest_three_branches_in_100_nm_grains": 55, "lattice_thermal_diffusivity_mm2_per_s": 3.2, "isochoric_heat_capacity_MJ_per_m3_K": 3.08, "heat_carriers": {"median_free_path_nm": 26, "median_speed_km_per_s": 3.5, "median_lifetime_ps": 7.3, "percent_of_heat_capacity_that_carries_half_the_heat": 1.4}, "frequency_below_which_heat_is_carried_cm-1": {"50%": 81, "90%": 213}, "percent_of_heat_by_frequency_cm-1": {"0 to 50": 20, "50 to 100": 41, "100 to 150": 19, "150 to 200": 8, "200 to 250": 5, "250 to 300": 2, "over 300": 5}, "percent_of_heat_by_branch": {"1": 23, "2": 24, "3": 20, "4": 3, "5": 5, "6": 4, "7 to 36": 20}, "modes_that_carry_the_most_heat": [{"branch": 3, "at": "q = (1/7, 1/7, 0)", "equivalent_wavevectors": 4, "frequency_cm-1": 60, "speed_km_per_s": 7.2, "lifetime_ps": 22, "percent_of_heat": 3.0}, {"branch": 3, "at": "q = (0, 0, 1/7)", "equivalent_wavevectors": 2, "frequency_cm-1": 56, "speed_km_per_s": 7.4, "lifetime_ps": 28, "percent_of_heat": 2.6}, {"branch": 3, "at": "q = (1/7, 1/7, 1/7)", "equivalent_wavevectors": 8, "frequency_cm-1": 81, "speed_km_per_s": 6.8, "lifetime_ps": 10, "percent_of_heat": 2.3}, {"branch": 3, "at": "q = (1/7, 0, 0)", "equivalent_wavevectors": 2, "frequency_cm-1": 57, "speed_km_per_s": 7.8, "lifetime_ps": 22, "percent_of_heat": 2.2}, {"branch": 2, "at": "q = (0, 0, 1/7)", "equivalent_wavevectors": 2, "frequency_cm-1": 29, "speed_km_per_s": 3.8, "lifetime_ps": 81, "percent_of_heat": 2.0}, {"branch": 2, "at": "q = (1/7, 0, 0)", "equivalent_wavevectors": 2, "frequency_cm-1": 28, "speed_km_per_s": 3.8, "lifetime_ps": 83, "percent_of_heat": 1.9}, {"branch": 3, "at": "q = (0, 1/7, 1/7)", "equivalent_wavevectors": 4, "frequency_cm-1": 66, "speed_km_per_s": 6.6, "lifetime_ps": 16, "percent_of_heat": 1.9}, {"branch": 1, "at": "q = (0, 1/7, 1/7)", "equivalent_wavevectors": 4, "frequency_cm-1": 32, "speed_km_per_s": 3.5, "lifetime_ps": 51, "percent_of_heat": 1.8}], "heat_capacity_weighted_anharmonic_linewidth_percent_of_frequency": 2.5, "cubic_forces_at_classical_thermal_displacements_percent_of_harmonic": 19, "four_phonon_percent_of_heat_carrying_phonons_scattering": 13, "tunnelling_percent_of_conductivity": 5}, "ground_state": {"method": "r²SCAN", "program": "dft", "energy_above_hull_meV_per_atom": 49, "magnetic_order": "none"}, "notes_on_the_results": {"notes": ["The conductivity would be 18% higher without four-phonon scattering, and 1% higher in the relaxation-time approximation.", "Our own correction for the longest sound waves, which phono3py's mesh samples poorly, gives 11% of the conductivity.", "The grains' walls are taken to scatter every phonon. The conductivity in grains includes 0.51 W/(m K) of tunnelling, which was calculated again with the walls' scattering added to the modes' widths. The values by axis within one grain include tunnelling.", "Tunnelling isn't calculated again for the mean values without four-phonon scattering and with one isotope of each element, but is held at 0.51 W/(m K).", "By the fitted force constants, the lowest optical mode at Γ is 94 cm⁻¹, with 100% of its kinetic energy on O (41% on O3 and 36% on O2); and the lowest mode of the waves that double the cell, at the zone-boundary point q = (1, 0, 0), is 67 cm⁻¹, moving the atoms mostly along a, with 44% of its kinetic energy on In, 23% on Sn, 19% on Te and 13% on O. A mode can be low because its atoms are heavy, so these shares needn't show which atom is held most loosely.", "A separate calculation of its harmonic spectrum, by frozen waves, found no imaginary mode at its own wavevectors."]}, "run_times": {"this_property": ["Drawing of randomly displaced supercells: 2 s on 4 vCPUs (Intel Xeon).", "r²SCAN single point, 98 runs: from 7 s (60 atoms, 8 k-points) to 39 s (60 atoms, 3×3×3 k-mesh) on 16 vCPUs, summing to 17 min.", "r²SCAN single point, 24 runs: from 16 s (36 atoms, 12 k-points) to 32 s (36 atoms, 16 k-points) on 4 vCPUs (AMD EPYC), summing to 8.8 min.", "r²SCAN DFPT permittivity and Born charges with their ground state (12 atoms, 150 k-points, further k-points of its own for the field's response): 56 s on 16 vCPUs (AMD EPYC).", "phono3py and FourPhonon, phonon Boltzmann transport with three-phonon scattering and randomly sampled four-phonon processes, after a fit of force constants to given forces (12 atoms, 686 three-phonon q-points): 3.5 min on 16 vCPUs (AMD EPYC).", "Together these used 6.4 vCPU-hours."]}}